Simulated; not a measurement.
{"material": "a (110) superlattice of rock-salt MgO and ZnO, with 2 and 1 planes of cations in turn, stress-free", "wanted": "its energy against competing phases", "series": ["a (110) superlattice of rock-salt MgO and another oxide, with 2 and 1 planes of cations in turn, stress-free: that oxide changes", "a (hkl) superlattice of rock-salt MgO and ZnO, with 2 and 1 planes of cations in turn, stress-free: the layers' plane changes", "a (110) superlattice of rock-salt MgO and ZnO, stress-free: the number of planes of each changes"], "method": "Plane-wave PAW DFT in VASP 6.6.1 (a patched build, r10), at 0 K and without spin, in a neutral periodic cell, Mg₈Zn₄O₁₂. It has a cutoff of 600 eV, mostly the GW potentials, a correction for Pulay stress, and 9 k-points, moved a quarter of a step off Γ. The learned potential PET-MAD searched for distortions from 34 shaken starts, and PBEsol relaxed its lowest minimum. Each functional relaxed the atoms and the lattice itself, and went on downhill wherever a vibration at Γ was unstable, alone or with a strain, whose stiffness was taken from the learned potential. So only distortions with this cell's period were tried. Each other phase has its own search and relaxations, in a cell and on a k-mesh of its own. The wurtzite cell had no test of its vibrations in DFT. HSE06's energies are for the r²SCAN+rVV10 structures, as PBEsol's on a fine k-mesh plus the hybrid's change from it on a coarse one.", "definitions": "A formula unit is that of the undoped host, MgO, with its share of any added or missing atoms. Energies have no zero-point or thermal part, and no surfaces. A cell's framework is the bonds of the cations on Mg's sites, up to 1.3 times each one's mean length. The cell counts as its phase while it keeps most of the ideal framework's bonds, gains few others, and keeps roughly its shape, so it may be tilted, distorted, or rebuilt around a dopant. Coordinations are Hoppe's effective ones. Wurtzite includes its flattened form, in which each atom has five bonds. Other compounds of these elements, which weren't tried, may lie lower.", "known_errors": ["Against measurements, where the first method is judged by marks that were set beforehand.", "Whether (Be,Mg)O films grow as rock salt or as wurtzite, in r²SCAN+rVV10, PBEsol, the LDA and HSE06: it's right in 2, 2, 2 and 2 of 2 (mark 100%). That passes.", "No superlattice has a check against measurements.", "No energy of splitting has a check against measurements.", "In four cases, finer k-meshes moved these energies by up to 1.5 meV per formula unit (6% of that difference), and HSE06's by up to 4 meV (1% of that one).", "The learned potential slightly favours polar forms. Of the first 135 cells that were searched again from another seed, two ended lower, by 1 and 4 meV per formula unit. "], "a_formula_unit_could_split_into": {"rock-salt MgO": 0.667, "wurtzite ZnO": 0.333}, "its energy over the compounds into which it could split, in meV per formula unit": {"r²SCAN+rVV10": 43.8, "PBEsol": 61.0, "LDA": 58.1, "HSE06": 80.7, "methods_agree_on_the_sign": "yes"}, "each_phase_in_r²SCAN+rVV10": {"rock-salt": {"space_group": "Immm", "a_b_c_A": [4.214, 4.214, 4.208], "volume_per_formula_unit_A3": 18.68, "mean_bond_A_and_coordination": {"Mg": [2.097, 6.0], "Zn": [2.124, 6.0]}, "framework's_bonds": {"ideal": 72, "lost": 0, "new": 0}, "largest_shift_from_an_ideal_site_A": 0.04, "HSE06_gap_eV": 4.83}, "rock-salt MgO": {"space_group": "Fm-3m", "a_b_c_A": [4.187, 4.187, 4.187], "volume_per_formula_unit_A3": 18.35, "mean_bond_A_and_coordination": {"Mg": [2.093, 6.0]}, "framework's_bonds": {"ideal": 48, "lost": 0, "new": 0}, "largest_shift_from_an_ideal_site_A": 0.0, "HSE06_gap_eV": 6.66}, "wurtzite ZnO": {"space_group": "P6_3mc", "a_b_c_A": [3.227, 3.229, 5.207], "volume_per_formula_unit_A3": 23.5, "mean_bond_A_and_coordination": {"Zn": [1.969, 4.0]}, "framework's_bonds": {"ideal": 16, "lost": 0, "new": 0}, "largest_shift_from_an_ideal_site_A": 0.03, "HSE06_gap_eV": 2.57}}, "run_times": ["a search with the learned potential PET-MAD, 3 runs (8 to 24 atoms): 26 to 52 s each on 16 vCPUs (AMD EPYC, Intel Xeon).", "PBEsol relaxation in VASP, 6 runs (8 to 24 atoms): 9 to 96 s each on 16 vCPUs (AMD EPYC, Intel Xeon).", "PBEsol forces on displaced atoms in VASP, 2 runs (16 to 24 atoms): 86 to 384 s each on 16 vCPUs (AMD EPYC, Intel Xeon).", "r²SCAN+rVV10 relaxation in VASP, 3 runs (8 to 24 atoms): 81 to 553 s each on 16 vCPUs (AMD EPYC, Intel Xeon).", "PBEsol permittivity and Born charges by perturbation theory in VASP, 3 runs (16 to 24 atoms): 111 to 256 s each on 16 vCPUs (Intel Xeon).", "r²SCAN+rVV10 forces on displaced atoms in VASP, 3 runs (16 to 24 atoms): 343 to 419 s each on 16 vCPUs (AMD EPYC, Intel Xeon).", "r²SCAN+rVV10 forces on a crystal that slides across the grid in VASP (24 atoms): 282 s on 16 vCPUs (AMD EPYC).", "r²SCAN+rVV10 relaxation under constant forces in VASP (24 atoms): 400 s on 16 vCPUs (Intel Xeon).", "r²SCAN+rVV10 levels on a fine mesh in VASP (24 atoms): 264 s on 16 vCPUs (AMD EPYC).", "PBEsol relaxation under constant forces in VASP (24 atoms): 68 s on 16 vCPUs (Intel Xeon).", "PBEsol levels on a fine mesh in VASP, 4 runs (8 to 24 atoms): 38 to 164 s each on 16 vCPUs (AMD EPYC, Intel Xeon).", "LDA relaxation in VASP, 3 runs (8 to 24 atoms): 22 to 137 s each on 16 vCPUs (AMD EPYC, Intel Xeon).", "LDA forces on displaced atoms in VASP, 2 runs (16 to 24 atoms): 42 to 161 s each on 16 vCPUs (AMD EPYC, Intel Xeon).", "LDA permittivity and Born charges by perturbation theory in VASP (24 atoms): 260 s on 16 vCPUs (Intel Xeon).", "LDA relaxation under constant forces in VASP (24 atoms): 65 s on 16 vCPUs (Intel Xeon).", "LDA levels on a fine mesh in VASP (24 atoms): 189 s on 16 vCPUs (Intel Xeon).", "HSE06 single point in VASP, 3 runs (8 to 24 atoms): 93 to 329 s each on 32 vCPUs (AMD EPYC, Intel Xeon).", "dielectric-dependent hybrid single point in VASP (24 atoms): 292 s on 32 vCPUs (AMD EPYC)."]}